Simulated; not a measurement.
{"formula": "Tl4Ce3YS8", "space_group": "R-3m", "property": "lattice thermal conductivity", "of": {"temperature_K": 600}, "method": {"name": "the phonons' Boltzmann equation with three-phonon, four-phonon and isotope scattering but none by spins, and wave-like tunnelling between branches, on forces from r²SCAN+rVV10", "program": "The DFT code, phono3py 4.13 and FourPhonon 1.3, with our own scripts for the force constants", "known_error": "In our tests near 300 K, some in PBEsol, crystals that were too anharmonic for this method or had imaginary modes came out at 0.3 to 4 times the measured value."}, "notes": ["Ce and Y are ordered here on sites with like surroundings, over which a real sample may mix them at random. The conductivity is the ordered model's. Scattering by disorder is left out, so the disordered alloy's may be several times lower, above all where it mixes unlike masses.", "The forces are those of the ferromagnetic state that was calculated, at 0 K. Heat that the spins carry is left out, and so is their scattering of phonons. That scattering would lower the lattice's part, above all where the spins are disordered. In our test at 300 K, MnF₂, MnO and MnTe, and NiO and Fe₂O₃ with a U, came out at 0.7 to 1.4 times their measured conductivities, but Cr₂O₃ at 3.4 times.", "An element's sites are numbered in the order in which the structure lists them.", "Wavevectors q are in the reciprocal axes of the conventional cell.", "The vibrations are calculated without spin–orbit coupling, which can shift them with such heavy atoms.", "The remaining notes are on the crystal's structure and ground state.", "r²SCAN leaves the 4f electron of trivalent Ce at the Fermi level, which can make an insulator a metal. A partly filled 4f shell has several states in r²SCAN, and a calculation can end in one that is up to 0.1 eV per atom above the lowest.", "With spin–orbit coupling a gap in r²SCAN+rVV10 is usually too narrow, so it needn't be nearer the real one than the gap without.", "r²SCAN+rVV10 can choose the wrong magnetic order, or give one to a crystal that really has none."], "caution": "Some of these results are doubtful; see the notes after them.", "structure": {"cell": {"a": 8.291, "c": 22.204}, "sites": [["Tl", "3a", 0, 0, 0], ["Tl", "9e", 0.5, 0, 0], ["Ce", "9d", 0.5, 0, 0.5], ["Y", "3b", 0, 0, 0.5], ["S", "6c", 0, 0, 0.2359], ["S", "18h", 0.1622, 0.8378, 0.5679]], "relaxed_in": "r²SCAN+rVV10", "starting_structure": "a calculated one from the Alexandria database"}, "values": {"conductivity_W_per_m_K": null}, "ground_state": {"method": "r²SCAN+rVV10", "program": "dft", "energy_above_hull_meV_per_atom": 4, "magnetic_order": "ferromagnetic", "kind_of_order_is_decided_in_this_method": false}, "notes_on_the_results": {"notes": ["The conductivity isn't settled, since at 600 K the calculated widths of its phonons are on average 8.3% of their frequencies, and we trust this perturbation theory only up to 8%. Without four-phonon scattering, whose calculated rates are unsure once they are so high, the mean width would be 4.0%. The fitted force constants give no imaginary phonon.", "The solution itself came to 0.74 W/(m K), as a mean over directions. That and the figures below may be far off, and count as no values. In our tests, crystals that were too anharmonic mostly came out at 0.4 to 0.9 times their measured conductivities, but CuI at 4 times. The force constants were fitted to the forces in 84 randomly displaced supercells, with Born charges found by perturbation theory with PBEsol+U, on the crystal as relaxed in that, with a U of 4 eV on Ce.", "By direction, the solution came to 0.83 W/(m K) in the plane of a and b, and 0.56 along c.", "The heat capacity is 1.49 MJ/(m³ K). In displacements as large as classical thermal motion's, the cubic forces are 28% of the harmonic ones. The strongest bonds set that figure, which says little of a loosely held atom. Over all the modes, most of which carry little heat, the phonons' widths are on average 8.3% of their frequencies, and would be 4.0% without four-phonon scattering. Four-phonon collisions make 28% of the scattering of those that carry the heat.", "Half of the heat is carried by phonons below 52 cm⁻¹, and nine tenths below 144, in a spectrum that reaches 279 and whose widest gap runs from 152 to 167. Half is carried by free paths of over 4.2 nm, in modes that hold 1.8% of the heat capacity. Half is carried by phonons that are faster than 1.6 km/s, and half by those that live longer than 2.1 ps. These medians follow whichever modes still carry the heat, so more scattering can raise them.", "By frequency, in steps of 25 cm⁻¹ from zero, the shares of the heat are 40, 10, 10, 16, 8, 6, 0, 2 and 3%, with 4% above 225. By branch, counted from the lowest at each wavevector, the first 6 carry 21, 15, 10, 0, 0 and 0%, and the other 42 together 53%.", "These are the 8 modes with the largest shares of the heat on this mesh of 441 wavevectors, each with its number of equivalent wavevectors, its frequency, speed and lifetime, and their joint share: branch 1 at q = (0, 1/7, 1/3), ×6, 14 cm⁻¹, 1.6 km/s, 53 ps, 5.0%; branch 2 at q = (0, 1/7, 1/3), ×6, 14 cm⁻¹, 1.7 km/s, 43 ps, 4.5%; branch 3 at q = (1/7, 0, 0), ×6, 23 cm⁻¹, 3.0 km/s, 9.6 ps, 4.0%; branch 3 at q = (0, 0, 1/3), ×2, 18 cm⁻¹, 3.5 km/s, 26 ps, 3.8%; branch 2 at q = (1/7, 0, 0), ×6, 14 cm⁻¹, 2.1 km/s, 17 ps, 3.5%; branch 1 at q = (1/7, 0, 1/3), ×6, 16 cm⁻¹, 1.9 km/s, 19 ps, 2.6%; branch 1 at q = (1/7, 1/7, 1/3), ×12, 21 cm⁻¹, 1.6 km/s, 14 ps, 2.1%; branch 1 at q = (1/7, 0, 2/3), ×6, 21 cm⁻¹, 1.5 km/s, 26 ps, 1.8%. The modes nearest Γ also stand for the longer waves that the mesh misses, so their shares, and those of the lowest frequencies, depend on the mesh. The four-phonon rates are sampled at random, so the lifetime and share of a mode that is scattered mostly that way can be far off.", "It would be 37% higher without four-phonon scattering, the same with one isotope of each element, and the same by relaxation times. Tunnelling between modes gives 28% of it, or 0.21 W/(m K), which is left out of the shares of the heat above. Our own correction for the longest sound waves, which phono3py's mesh samples poorly, gives 8% of the conductivity. In grains of 100 nm, whose walls scatter every phonon, it is 0.66 W/(m K), or 89% as much. That includes 0.21 W/(m K) of tunnelling, which was calculated again with the walls' scattering added to the modes' widths. Of the heat in those grains, tunnelling aside, half is carried below 67 cm⁻¹ and nine tenths below 182, and the lowest three branches carry 38%. With tunnelling, the conductivity within such a grain is 0.76 W/(m K) along a, 0.76 along b and 0.47 along c. Tunnelling isn't calculated again for the mean values without four-phonon scattering and with one isotope of each element, but is held at 0.21 W/(m K).", "By the fitted force constants, the lowest optical mode at Γ is 33 cm⁻¹, moving the atoms mostly along c, with 98% of its kinetic energy on Tl (75% on Tl1 and 23% on Tl2); and the lowest mode of the waves that double the cell, at q = (0, 1/2, 1), is 27 cm⁻¹, with 65% of its kinetic energy on Tl (65% on Tl2), 24% on Ce and 11% on S. Under 40 cm⁻¹ the fit can be off by tens of cm⁻¹, and can hide a weak instability. A mode can be low because its atoms are heavy, so these shares needn't show which atom is held most loosely.", "At 600 K its phonons are strongly damped. Heat then also shifts their frequencies, which is left out, and can change the value by a third or more. This cell is nearly made up of copies of a smaller one, whose branches it folds together, so tunnelling's share isn't settled. In our test, on structures that a learned potential relaxed and with its forces, practically pure MgO, Si and AlN in cells of 16 to 64 atoms got 11 to 25% less conductivity than in their own cells, and up to 22% of it counted as tunnelling, against under 1%.", "Its stability wasn't tested further by a spectrum from frozen waves.", "The remaining notes are on the crystal's structure and ground state.", "The magnetic order is undecided, since the lowest states are too close to rank with confidence.", "Beside the open 4f shell of trivalent Ce, the gap in r²SCAN+rVV10 usually opens at the 4f levels, and one of this size was typically a third of HSE06's in our tests."]}, "run_times": {"this_property": ["Drawing of randomly displaced supercells: 2 s on 4 vCPUs (AMD EPYC).", "r²SCAN+rVV10 single point, 88 runs (spin-polarised): from 30 s (48 atoms, 4 k-points) to 4.7 min (80 atoms, 4 k-points) on 16 vCPUs, summing to 3.0 h.", "PBEsol+U single point, 4 runs (16 atoms, spin-polarised): from 14 s (16 k-points, light settings) to 1.7 min (25 k-points) on 4 vCPUs (Intel Xeon), summing to 2.9 min.", "PBEsol+U search for the lowest filling of the orbitals, 2 runs (16 atoms, 9 k-points, spin-polarised, light settings): 16 to 35 s each on 4 vCPUs (Intel Xeon).", "PBEsol+U relaxation (16 atoms, 25 k-points, spin-polarised, 6 steps): 2.4 min on 4 vCPUs (Intel Xeon).", "PBEsol+U relaxation (16 atoms, 108 k-points, spin-polarised, 2 steps): 79 s on 16 vCPUs (Intel Xeon).", "PBEsol+U single point with band energies, 2 runs (16 atoms, 108 k-points, spin-polarised): 19 s (bands at 36 k-points) and 32 s (bands at 13 k-points) on 16 vCPUs.", "PBEsol+U DFPT permittivity and Born charges with their ground state (16 atoms, 4×4×4 k-mesh, 6×6×6 k-mesh for the field's response in a reduced basis, spin-polarised): 5.6 min on 16 vCPUs (Intel Xeon).", "phono3py and FourPhonon, phonon Boltzmann transport with three-phonon scattering and randomly sampled four-phonon processes, after a fit of force constants to given forces (16 atoms, 441 three-phonon q-points): 2.7 min on 16 vCPUs (AMD EPYC).", "Together these used 51 vCPU-hours."]}}